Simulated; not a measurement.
{"formula": "KLiCa2Cl6", "space_group": "R3", "property": "band gap", "method": {"name": "HSE06, without phonons or spin–orbit coupling, but for the values that name the coupling", "program": "dft"}, "notes": ["Coordinates of k are in the reciprocal axes of the conventional cell."], "structure": {"cell": {"a": 6.998, "c": 18.657}, "sites": [["K", "3a", 0, 0, 0], ["Li", "3a", 0, 0, 0.4752], ["Ca", "3a", 0, 0, 0.2809], ["Ca", "3a", 0, 0, 0.7925], ["Cl", "9b", -0.0023, 0.3218, 0.8772], ["Cl", "9b", 0.0243, 0.6104, 0.0492]], "relaxed_in": "r²SCAN+rVV10", "starting_structure": "a calculated one from the Alexandria database"}, "values": {"band_gap_eV": 7.02, "gap_type": "direct", "valence_top_at": "Γ", "conduction_bottom_at": "Γ", "least_direct_gap_eV": 7.02, "band_gap_with_spin_orbit_eV": 7.0}, "ground_state": {"method": "r²SCAN+rVV10", "program": "dft", "energy_above_hull_meV_per_atom": 52, "band_gap_eV": 6.27, "magnetic_order": "none"}, "notes_on_the_results": {"notes": ["The valence bands are as high at a point near k = (0, 0, 0.5), to within 0.01 eV.", "The gap with spin–orbit coupling is HSE06's, less the 0.02 eV that the coupling takes from the gap in r²SCAN on this structure."], "on_the_method": {"known_error": "In our tests on 19 halides to which it gave over 6 eV, HSE06 was 2 eV narrower than the measured gap on average."}}, "run_times": {"this_property": ["HSE06 single point with band energies (10 atoms, 25 k-points, bands at 4 k-points): 25 s on 16 vCPUs (Intel Xeon).", "r²SCAN single point, 2 runs (10 atoms): 12 s (50 k-points) and 21 s (162 k-points) on 4 vCPUs (Intel Xeon).", "r²SCAN single point with band energies, 2 runs (10 atoms, 50 k-points): 12 s (bands at 10 k-points) and 27 s (bands at 41 k-points) on 4 vCPUs (Intel Xeon).", "r²SCAN+SOC single point with band energies (10 atoms, 50 k-points, with a search for the band edges over many further k-points): 49 s on 16 vCPUs (Intel Xeon).", "Together these used 25 vCPU-minutes.", "Of these, the runs added for a study of the band edges with spin–orbit coupling (methods run: r²SCAN, r²SCAN+SOC) used 18 vCPU-minutes.", "A calculation may also rest on runs that weren't added for it."]}}